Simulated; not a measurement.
{"material": "amorphous Sb₄₇Se₂₉Te₂₄", "nominal_atomic_percent": {"Sb": 47.0, "Se": 29.0, "Te": 24.0}, "how_its_cells_were_made": "A learned potential (a NEP) cooled 6 melts of about 100 atoms (starting temperature 1200 K) at 0.7 to 2.1 K/ps, under 0.3 GPa, and another, PET-MAD, annealed them. VASP, in r²SCAN+rVV10 without spin, then relaxed each glass's atoms and volume at 0 K. The melts were cooled under a load, which was chosen to bring six trial glasses near their measured densities. So fast a quench leaves more disorder than a real glass has, and the composition may really crystallise or unmix.", "cell": "Number 3 of 6. One cell's values scatter about the glass's.", "atoms_in_the_cell": {"Sb": 46, "Se": 29, "Te": 24}, "structure": {"method": "A learned potential's quench, last relaxed in r²SCAN+rVV10 by our DFT code.", "cubic_cell_side_angstrom": 14.812, "positions_angstrom": {"Sb": [[10.39, 13.38, 6.98], [7.38, 7.25, 11.08], [0.16, 2.78, 10.53], [12.9, 7.04, 6.02], [14.02, 3.25, 0.43], [13.75, 0.54, 14.31], [14.71, 13.63, 11.87], [11.7, 11.89, 0.11], [3.62, 6.0, 3.27], [1.5, 4.14, 6.51], [3.11, 11.99, 8.84], [0.04, 10.46, 6.59], [9.78, 0.4, 12.9], [3.84, 9.78, 5.69], [3.7, 11.61, 0.95], [11.9, 6.23, 2.28], [1.0, 2.36, 2.6], [11.0, 6.09, 13.41], [4.08, 5.92, 12.72], [7.16, 11.1, 8.52], [7.77, 0.58, 7.06], [8.01, 11.74, 2.82], [14.45, 0.28, 6.83], [3.75, 1.29, 8.61], [6.96, 3.4, 12.43], [6.55, 6.51, 3.03], [0.35, 5.98, 12.96], [13.66, 10.07, 12.18], [2.41, 14.65, 13.16], [6.18, 2.95, 7.54], [7.84, 9.07, 14.39], [12.51, 3.27, 4.91], [13.8, 11.52, 4.1], [6.02, 13.67, 11.16], [8.37, 4.67, 6.61], [11.15, 11.24, 5.19], [5.47, 1.68, 14.3], [4.8, 13.53, 4.78], [9.09, 2.86, 14.29], [5.29, 2.61, 4.78], [3.25, 8.56, 13.69], [1.35, 8.24, 5.25], [10.79, 7.09, 9.46], [11.01, 2.38, 9.64], [8.85, 9.01, 5.56], [0.43, 9.44, 1.05]], "Se": [[11.69, 5.41, 7.65], [4.96, 6.35, 10.35], [4.67, 13.7, 2.14], [13.38, 9.21, 2.9], [2.39, 11.99, 5.95], [9.54, 12.07, 9.05], [4.75, 1.14, 11.06], [1.97, 10.73, 2.72], [8.37, 8.08, 8.72], [11.63, 14.45, 0.76], [7.36, 2.01, 1.24], [11.83, 1.99, 12.16], [5.44, 13.29, 8.13], [7.36, 11.19, 5.93], [13.89, 2.76, 7.43], [13.82, 5.24, 10.86], [6.7, 14.29, 13.64], [10.2, 13.0, 3.48], [14.78, 11.74, 13.88], [7.01, 0.26, 4.52], [1.89, 7.22, 0.77], [12.42, 9.16, 7.37], [9.74, 2.31, 6.6], [10.64, 6.6, 4.52], [13.23, 7.2, 14.25], [4.04, 4.94, 5.67], [1.32, 8.15, 11.83], [9.05, 9.38, 2.99], [9.78, 6.61, 0.86]], "Te": [[8.76, 11.8, 0.04], [4.13, 9.33, 8.47], [0.14, 11.33, 10.04], [1.06, 6.73, 7.63], [1.56, 2.64, 13.05], [11.56, 3.36, 2.09], [1.34, 14.79, 9.42], [9.36, 4.75, 10.26], [12.45, 14.21, 8.71], [3.46, 3.68, 1.68], [3.72, 12.09, 11.73], [8.57, 1.12, 10.35], [2.62, 3.83, 9.38], [11.46, 12.12, 12.16], [6.53, 5.73, 14.11], [13.17, 0.68, 4.16], [7.89, 4.09, 3.86], [10.1, 8.54, 12.38], [1.18, 14.44, 1.03], [6.27, 9.69, 12.12], [5.47, 9.49, 1.5], [2.93, 0.84, 5.3], [6.43, 7.35, 5.71], [14.81, 4.85, 3.94]]}}, "density": {"method": "The volume that VASP's r²SCAN+rVV10 gave after the learned potential's quench.", "known_error": "It was about 4% under the measured density in 32 chalcogenide glasses and films.", "g_per_cm3": 5.6}, "thermal_conductivity": {"method": "Calculated by the harmonic theory of Allen and Feldman, in r²SCAN+rVV10 without spin, by our plane-wave PAW DFT code. That relaxed the cell's atoms again at its volume, to 0.003 eV/Å, and found its force constants by perturbation theory, at 300 eV and Γ. They were interpolated to 4×4×4 wavevectors, with the long-ranged forces of the Born charges. A mode's diffusivity sums its couplings to the others by the heat flux, and we gave that sum's delta function a Gaussian's standard deviation of 0.3 meV, which is four spacings of the lower half of the modes. The modes have Bose–Einstein statistics, and the structure is frozen at every temperature. Anharmonicity, the long free paths of sound waves, any electrons' heat and a film's interfaces are left out.", "known_error": "It usually reads low, and it failed its check on changes. For about 35 chalcogenide glasses and films at room temperature, it gave a median of about 0.75 of the measured value, and 0.6 to 1.15 for eight in ten. Most bulk selenides read about 0.7, as did Ge₂Sb₂Te₅, the best-measured film, while one laboratory's films and two Te-rich glasses mostly read high. It followed the changes among bulk Ge–Ga–Se glasses, but among like tellurides it did worse than assuming none. Other temperatures are unchecked, and many such glasses soften or crystallise below 600 K.", "cautions": ["Some of these results are doubtful; see the notes after them."], "at_300_k_w_per_m_k": 0.17, "along_x_y_and_z_at_300_k_w_per_m_k": [0.176, 0.168, 0.165], "by_temperature_w_per_m_k": {"100 K": 0.157, "150 K": 0.164, "200 K": 0.168, "250 K": 0.169, "300 K": 0.17, "400 K": 0.171, "500 K": 0.171, "600 K": 0.171}, "notes_on_the_results": {"cautions": ["In this cell, some interpolated modes away from Γ are imaginary, and are left out."]}}, "dielectric_response": {"method": "Perturbation theory in r²SCAN+rVV10 by our DFT code, on one shifted k-point, with the ions' part from the harmonic modes at Γ. One soft mode can dominate that part in a cell.", "known_error": "These weren't checked against measurements, and defect levels in a quenched cell's gap can inflate them. In 99 chalcogenide cells the electronic constant was a median 6% above that of a method in VASP, and the static one 9%. In this cell, the program warned that the k-points may be too few for this response.", "electronic_dielectric_constant": 16.1, "static_dielectric_constant": 43.2, "mean_born_charges_e": {"Sb": 2.85, "Se": -2.67, "Te": -2.25}}, "notes_on_the_results": {"remarks": ["2 of the 6 melts showed Bragg peaks at first, and ended amorphous only when cooled again, faster."]}, "run_times": ["r²SCAN+rVV10 relaxation, perturbation theory with a field and Allen–Feldman sums in our DFT code (99 atoms): 1,257 s on 16 vCPUs (AMD EPYC)."]}